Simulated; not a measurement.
{"property": "core-level binding energies and their shifts (XPS)", "surface": "bare Ti(0001)", "species": "Hhfac (hexafluoroacetylacetone (enol)), after a reaction on the surface. It is split into C5HF4O2 (bonded to the surface's Ti), 2 × F (bonded to the surface's Ti) and H (bonded to the surface's Ti). Within the adsorbate 1 O–H and 2 C–F bonds opened.", "structure_from": "r²SCAN+rVV10 in our DFT code relaxed it, after a search with a learned potential. That search was for the whole adsorbate and met this product on the way, so other products may lie lower, and the barrier to it wasn't calculated. In that functional it lies at -11.05 eV from the clean slab and the free adsorbate.", "series": ["Core levels of the products of the adsorption of Hhfac on the close-packed faces of bare metals, changing the metal"], "slab": "The slab was cut from the bulk crystal, with 4 atomic layers. The lowest 2 are held at the bulk's places. Here its cell has 64 Ti, 2 O, 5 C, 6 F and 2 H in all, on 1.19 nm², which makes 0.84 of the added species per nm². This slab's lowest state is magnetic in r²SCAN+rVV10, and more weakly so in RPBE, which wasn't checked against a measurement.", "definition": "A binding energy is the energy that takes one electron out of that atom's core shell, with the other electrons relaxed and the nuclei held, as in the main line of an X-ray photoelectron spectrum (XPS). It counts from the Fermi level. For a shift from a gas, the clean face's work function is added. A shift is this line less the other, so that a positive one is a higher binding energy. Its initial-state part is the change in the depth of the shell's Kohn–Sham level without a hole, and its final-state part is the rest, which is negative where the hole is better screened. Satellites, multiplets and vibrations are left out.", "method": "Plane-wave PAW DFT in VASP 6.6.1, in r²SCAN, RPBE and PBEsol, all on that one structure, with a cutoff of 450 eV, real-space projectors, Gaussian smearing of 0.15 eV, a Γ-centred 3×3 mesh, and the Coulomb kernel cut off across the vacuum. The PAW files are Ti_sv, O, C, F and H. Each energy is the difference of two self-consistent total energies, with and without the hole (ΔSCF). The hole is spherical and has no spin, and the rest of the core is frozen. The runs have no spin. The electron goes to the Fermi level. Our own classical correction, for a charge and its mirror image with the calculated dipole, takes out the repulsion of the hole's periodic images. Charges are Bader's, from critic2, and count the hole's own. They're only a rough guide to a shift, since a hole makes its atom's basin swell, and the border between two atoms of one element moves easily. So a species' gain of Bader electrons overstates what the hole draws from the slab, most of all where its atom is bonded to the surface. A bond here is a distance within about 0.4 Å of the sum of two covalent radii.", "scale": "The calculation gives only differences, so each functional is made to match one measured line of each element, which no shift depends on: F 1s at 694.31 eV in HF gas (as given by Beach, 1985); O 1s at 539.9 eV in H2O gas (as given by Ozaki et al., 2016); C 1s at 290.84 eV in CH4 gas (as given by Wang and Chong, 2025); Ti 2p3/2 at 453.8 eV from the Fermi level in titanium (as given by the X-Ray Data Booklet).", "known_errors": "Our lab check was on faces of metals, clean and with atoms or small molecules. r²SCAN missed 19 measured shifts of the substrate's own top atoms by 0.07 eV on average, or 20% of their mean size (RPBE by 0.06 eV and PBEsol by 0.06 eV), and by 0.1 at most, and had the right sign in 15 of the 15 of 0.2 eV or more. It missed 34 binding energies by 0.20 eV on average, or 0.05% (RPBE by 0.26 eV and PBEsol by 0.27 eV), and by 0.7 at most. In a change of those from one species or surface to another it missed by 0.29 eV, or 23% of the changes' mean size. That met our own marks. It had no case like this one, with such a species on this sort of substrate, so these values' errors may be larger. On the molecules by which we chose the PAW files, r²SCAN's shifts differed on average from those of all-electron PySCF, whose whole core relaxes, by 0.03 eV for F (3%; 8 molecules; 0.01 eV in the final-state part alone), 0.03 eV for O (2%; 8 molecules; 0.05 eV in the final-state part alone), 0.05 eV for C (1%; 10 molecules; 0.03 eV in the final-state part alone) and 0.09 eV for Ti (3%; 3 molecules; 0.10 eV in the final-state part alone). In tests on Al, Cu or Ru, a line moved by 0.02 eV on average and 0.07 at most with the holes twice as far apart, at the same coverage (6 holes, in PBEsol); by 0.01 eV on average and 0.02 at most with a finer k-mesh (6 holes, in PBEsol); by 0.04 eV on average and 0.14 at most with a cutoff of 600 eV and exact projectors (6 holes, in r²SCAN). At the top of a tall species the holes' distance moved one by 0.11 eV. No thicker slab of a metal was tested. No shift of a surface species from a free molecule was checked against measurements, and such a one also has the error of the face's vacuum level. The lines are for this coverage, and include the field of the species in the other cells. In three PBEsol tests outside metals, a quarter of the coverage moved a line by 0.14 to 0.37 eV, or 14 to 27% of the species' change to the vacuum level. A line also depends on its structure: bonds 0.02 Å shorter moved one molecule's Hf 4f by 0.22 eV.", "not_calculated": "The lines of 3 further sorts of atom in or beside the species.", "substrate": {"about": "Its own lines are of a hole in a supercell of 96 atoms of the bulk crystal, at the slab's calculated lattice. The scales' crystals have lattices of their own, so even a pure metal's line can differ a little from the one that sets its scale.", "binding_energy_eV": {"Ti 2p3/2": {"r²SCAN": 453.73, "RPBE": 453.73, "PBEsol": 453.73}}, "clean_face's_work_function_eV": {"r²SCAN": 4.56, "RPBE": 4.31, "PBEsol": 4.49}, "work_function_with_the_species_in_r²SCAN_eV": 4.27}, "lines": [{"line": "F 1s", "atom": "F1", "which_is": "F, bonded to 3 Ti of the surface", "atoms_like_it_with_itself": 2, "bond_lengths_ang": {"surface Ti": [2.05, 2.05, 2.16]}, "height_over_the_clean_face's_outermost_heavy_atom_ang": 1.2, "binding_energy_eV": {"r²SCAN": 685.85, "RPBE": 685.71, "PBEsol": 685.85}, "shifts": [{"from": "free Hhfac's F bonded to C (the mean of 3 such atoms, at 694.56 eV in r²SCAN, which lie from 694.52 to 694.63)", "eV": {"r²SCAN": -4.15, "RPBE": -4.31, "PBEsol": -4.18}, "initial-state_part_in_r²SCAN_eV": -0.4, "final-state_part_in_r²SCAN_eV": -3.75}], "in_r²SCAN": {"bader_charge_without_and_with_the_hole_e": [-0.81, -0.1], "species'_gain_of_bader_electrons_with_the_hole": 0.34, "correction_for_the_hole's_images_already_included_eV": 0.0}}, {"line": "O 1s", "atom": "O2", "which_is": "O in C5HF4O2, bonded to C, and to 3 Ti of the surface", "atoms_like_it_with_itself": 2, "bond_lengths_ang": {"C": [1.38], "surface Ti": [2.05, 2.07, 2.17]}, "height_over_the_clean_face's_outermost_heavy_atom_ang": 1.3, "binding_energy_eV": {"r²SCAN": 532.7, "RPBE": 532.61, "PBEsol": 532.81}, "shifts": [{"from": "free Hhfac's O bonded to C", "eV": {"RPBE": -1.77, "PBEsol": -1.64}, "initial-state_part_in_r²SCAN_eV": 0.98, "final-state_part_in_r²SCAN_eV": -2.63}], "in_r²SCAN": {"bader_charge_without_and_with_the_hole_e": [-1.29, -0.8], "species'_gain_of_bader_electrons_with_the_hole": 0.51, "range_of_the_like_atoms'_initial-state_shifts_from_this_one_eV": [0.0, 0.16], "correction_for_the_hole's_images_already_included_eV": -0.01}}, {"line": "C 1s", "atom": "C3", "which_is": "C in C5HF4O2, bonded to H and 2 C, and to 2 Ti of the surface", "atoms_like_it_with_itself": 1, "bond_lengths_ang": {"H": [1.09], "C": [1.48, 1.48], "surface Ti": [2.46, 2.6]}, "height_over_the_clean_face's_outermost_heavy_atom_ang": 2.2, "binding_energy_eV": {"r²SCAN": 284.68, "RPBE": 284.66, "PBEsol": 284.78}, "shifts": [{"from": "free Hhfac's C bonded to H and 2 C", "eV": {"r²SCAN": -2.56, "RPBE": -2.61, "PBEsol": -2.53}, "initial-state_part_in_r²SCAN_eV": 0.2, "final-state_part_in_r²SCAN_eV": -2.76}], "in_r²SCAN": {"bader_charge_without_and_with_the_hole_e": [-0.27, -1.14], "species'_gain_of_bader_electrons_with_the_hole": 0.57, "correction_for_the_hole's_images_already_included_eV": -0.02}}, {"line": "C 1s", "atom": "C4", "which_is": "C in C5HF4O2, bonded to 2 C and O, and to Ti of the surface", "atoms_like_it_with_itself": 1, "bond_lengths_ang": {"C": [1.34, 1.48], "O": [1.39], "surface Ti": [2.42]}, "height_over_the_clean_face's_outermost_heavy_atom_ang": 2.3, "binding_energy_eV": {"r²SCAN": 286.48, "RPBE": 286.33, "PBEsol": 286.46}, "shifts": [{"from": "free Hhfac's C bonded to O and 2 C (the mean of 2 such atoms, at 294.40 eV in r²SCAN, which lie from 294.33 to 294.47)", "eV": {"r²SCAN": -3.36, "RPBE": -3.42, "PBEsol": -3.36}, "initial-state_part_in_r²SCAN_eV": -0.74, "final-state_part_in_r²SCAN_eV": -2.62}], "in_r²SCAN": {"bader_charge_without_and_with_the_hole_e": [0.7, -0.7], "species'_gain_of_bader_electrons_with_the_hole": 0.68, "correction_for_the_hole's_images_already_included_eV": -0.01}}, {"line": "F 1s", "atom": "F5", "which_is": "F in C5HF4O2, bonded to C", "atoms_like_it_with_itself": 4, "bond_lengths_ang": {"C": [1.32]}, "height_over_the_clean_face's_outermost_heavy_atom_ang": 3.5, "binding_energy_eV": {"r²SCAN": 687.94, "RPBE": 687.88, "PBEsol": 687.92}, "shifts": [{"from": "free Hhfac's F bonded to C (the mean of 6 such atoms, at 694.49 eV in r²SCAN, which lie from 694.41 to 694.63)", "eV": {"r²SCAN": -1.99, "RPBE": -2.06, "PBEsol": -2.04}, "initial-state_part_in_r²SCAN_eV": 0.43, "final-state_part_in_r²SCAN_eV": -2.42}], "in_r²SCAN": {"bader_charge_without_and_with_the_hole_e": [-0.67, 0.03], "species'_gain_of_bader_electrons_with_the_hole": 0.49, "range_of_the_like_atoms'_initial-state_shifts_from_this_one_eV": [0.0, 0.15], "correction_for_the_hole's_images_already_included_eV": -0.05}}, {"line": "C 1s", "atom": "C6", "which_is": "C in C5HF4O2, bonded to 2 C and O", "atoms_like_it_with_itself": 1, "bond_lengths_ang": {"C": [1.33, 1.48], "O": [1.38]}, "height_over_the_clean_face's_outermost_heavy_atom_ang": 2.4, "binding_energy_eV": {"r²SCAN": 286.55, "RPBE": 286.4, "PBEsol": 286.52}, "shifts": [{"from": "free Hhfac's C bonded to O and 2 C (the mean of 2 such atoms, at 294.40 eV in r²SCAN, which lie from 294.33 to 294.47)", "eV": {"r²SCAN": -3.29, "RPBE": -3.35, "PBEsol": -3.3}, "initial-state_part_in_r²SCAN_eV": -0.84, "final-state_part_in_r²SCAN_eV": -2.45}], "in_r²SCAN": {"bader_charge_without_and_with_the_hole_e": [0.67, -0.67], "species'_gain_of_bader_electrons_with_the_hole": 0.64, "correction_for_the_hole's_images_already_included_eV": -0.02}}, {"line": "C 1s", "atom": "C7", "which_is": "C in C5HF4O2, bonded to 2 F and C", "atoms_like_it_with_itself": 2, "bond_lengths_ang": {"F": [1.32, 1.32], "C": [1.33]}, "height_over_the_clean_face's_outermost_heavy_atom_ang": 3.4, "binding_energy_eV": {"r²SCAN": 288.4, "RPBE": 288.2, "PBEsol": 288.32}, "shifts": [{"from": "free Hhfac's C bonded to 3 F and C (the mean of 2 such atoms, at 298.93 eV in r²SCAN, which lie from 298.76 to 299.11)", "eV": {"r²SCAN": -5.98, "RPBE": -6.0, "PBEsol": -5.91}, "initial-state_part_in_r²SCAN_eV": -2.33, "final-state_part_in_r²SCAN_eV": -3.65}], "in_r²SCAN": {"bader_charge_without_and_with_the_hole_e": [1.05, 0.21], "species'_gain_of_bader_electrons_with_the_hole": 0.69, "range_of_the_like_atoms'_initial-state_shifts_from_this_one_eV": [0.0, 0.18], "correction_for_the_hole's_images_already_included_eV": -0.02}}, {"line": "Ti 2p3/2", "atom": "Ti8", "which_is": "surface Ti bonded to 9 Ti, and to F, O and 2 C of the species", "atoms_like_it_with_itself": 1, "bond_lengths_ang": {"Ti": "2.81 to 2.99", "species F": [2.16], "species O": [2.17], "species C": [2.42, 2.46]}, "height_over_the_clean_face's_outermost_heavy_atom_ang": 0.1, "binding_energy_eV": {"r²SCAN": 454.01, "RPBE": 454.02, "PBEsol": 454.02}, "shifts": [{"from": "the substrate's own line", "eV": {"r²SCAN": 0.29, "RPBE": 0.28, "PBEsol": 0.28}, "initial-state_part_in_r²SCAN_eV": 0.47, "final-state_part_in_r²SCAN_eV": -0.18}], "in_r²SCAN": {"bader_charge_without_and_with_the_hole_e": [0.65, -0.07], "correction_for_the_hole's_images_already_included_eV": 0.0}}, {"line": "Ti 2p3/2", "atom": "Ti9", "which_is": "surface Ti bonded to H and 9 Ti", "atoms_like_it_with_itself": 1, "bond_lengths_ang": {"H": [1.83], "Ti": "2.73 to 2.94"}, "height_over_the_clean_face's_outermost_heavy_atom_ang": -0.1, "binding_energy_eV": {"r²SCAN": 453.52, "RPBE": 453.57, "PBEsol": 453.56}, "shifts": [{"from": "the substrate's own line", "eV": {"r²SCAN": -0.2, "RPBE": -0.17, "PBEsol": -0.18}, "initial-state_part_in_r²SCAN_eV": -0.14, "final-state_part_in_r²SCAN_eV": -0.06}], "in_r²SCAN": {"bader_charge_without_and_with_the_hole_e": [0.17, -0.53], "correction_for_the_hole's_images_already_included_eV": 0.0}}, {"line": "Ti 2p3/2", "atom": "Ti10", "which_is": "surface Ti bonded to 9 Ti, and to O, F and C of the species", "atoms_like_it_with_itself": 1, "bond_lengths_ang": {"Ti": "2.78 to 3.04", "species O": [2.05], "species F": [2.16], "species C": [2.6]}, "height_over_the_clean_face's_outermost_heavy_atom_ang": 0.0, "binding_energy_eV": {"r²SCAN": 454.02, "RPBE": 454.03, "PBEsol": 454.03}, "shifts": [{"from": "the substrate's own line", "eV": {"r²SCAN": 0.29, "RPBE": 0.3, "PBEsol": 0.3}, "initial-state_part_in_r²SCAN_eV": 0.44, "final-state_part_in_r²SCAN_eV": -0.15}], "in_r²SCAN": {"bader_charge_without_and_with_the_hole_e": [0.38, -0.19], "correction_for_the_hole's_images_already_included_eV": 0.0}}, {"line": "Ti 2p3/2", "atom": "Ti11", "which_is": "surface Ti bonded to H and 9 Ti, and to 2 O of the species", "atoms_like_it_with_itself": 1, "bond_lengths_ang": {"H": [1.98], "Ti": "2.77 to 3.01", "species O": [2.09, 2.17]}, "height_over_the_clean_face's_outermost_heavy_atom_ang": 0.1, "binding_energy_eV": {"r²SCAN": 454.06, "RPBE": 454.07, "PBEsol": 454.05}, "shifts": [{"from": "the substrate's own line", "eV": {"r²SCAN": 0.33, "RPBE": 0.33, "PBEsol": 0.32}, "initial-state_part_in_r²SCAN_eV": 0.48, "final-state_part_in_r²SCAN_eV": -0.15}], "in_r²SCAN": {"bader_charge_without_and_with_the_hole_e": [0.83, 0.11], "correction_for_the_hole's_images_already_included_eV": 0.0}}], "agreement_of_the_functionals": {"shifts_whose_sign_they_agree_on": 11, "shifts_whose_sign_they_disagree_on": 0, "their_mean_span": "0.06 eV, or 3% of the shifts' mean size"}, "clean_face's_top_atoms'_binding_energies_in_r²SCAN_eV": ["Ti bonded to 9 Ti, 0.0 Å deep: 453.67", "Ti bonded to 12 Ti, 2.2 Å deep: 453.67"], "structure": {"about": "In Å, with z along the outward normal. The atoms with lines are numbered, and the rest of the species and the slab's nearest atoms follow.", "cell_ang": [[11.71, 0.0, 0.0], [-5.855, 10.141, 0.0], [0.0, 0.0, 22.0]], "atoms": ["F1 0.00 0.00 0.00", "O2 2.84 0.07 0.14", "C3 2.33 2.26 0.97", "C4 3.69 2.82 1.15", "F5 1.76 -1.17 2.34", "C6 2.33 0.80 1.20", "C7 1.84 0.14 2.25", "Ti8 3.00 3.42 -1.09", "Ti9 5.98 -1.66 -1.34", "Ti10 1.54 0.99 -1.15", "Ti11 4.47 0.81 -1.10", "O 4.57 2.51 0.12", "F 1.32 0.73 3.31", "C 4.11 3.61 2.14", "F 3.36 3.99 3.15", "F 5.31 4.18 2.18", "F 3.02 5.26 0.03", "H 1.61 2.77 1.61", "H 4.84 -0.88 -0.14", "Ti 1.56 5.98 -1.19", "Ti 0.05 -1.63 -1.24", "Ti -1.37 0.94 -1.19", "Ti 5.94 3.39 -1.15", "Ti 4.48 6.01 -1.22", "Ti 3.12 -1.61 -1.04", "Ti 5.96 -3.39 -3.44", "Ti 4.45 -0.78 -3.44", "Ti 7.40 -0.77 -3.52", "Ti 3.02 1.78 -3.37", "Ti 1.60 -0.79 -3.33", "Ti 0.07 1.73 -3.43", "Ti 1.59 4.29 -3.39", "Ti 4.48 4.28 -3.36", "Ti 5.90 1.74 -3.37", "Ti 8.84 -1.62 -1.37", "Ti 4.51 -4.17 -1.22", "Ti 0.02 3.50 -1.32", "Ti 7.47 0.88 -1.31"]}, "run_times": ["the ground state of a slab in VASP, in PBEsol and then RPBE and then r²SCAN (79 atoms): 4,191 s on 16 vCPUs (Intel Xeon).", "a core hole of a slab in VASP, in PBEsol and then RPBE and then r²SCAN, 11 runs (79 atoms): 3,449 to 6,941 s each on 16 vCPUs (AMD EPYC, Intel Xeon)."]}